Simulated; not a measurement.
{"step": "Al(MeCp)I* → Al(MeCp)* + I*", "abbreviations": {"MeCp": "methylcyclopentadienyl, C6H7"}, "face": "Al₃Sc(111)", "about": "Part of a network of reactions for the thermal atomic layer deposition of Al3Sc on itself. The slab was cut from the crystal at rev-vdW-DF2's lattice (a = 4.094 Å), and is 7.3 Å thick, with its lowest 50% of atoms held and Al and Sc outermost. In rev-vdW-DF2 it had the lowest surface energy of 9 endings of 5 low-index faces that aren't polar, each in its smallest cell, at chemical potentials midway between those of the film's equilibria with its two neighbouring solids. In rev-vdW-DF2's tests of this slab with Cl, CO and an adatom, a finer k-mesh than the energies' moved an energy of adsorption by up to 0.03 eV (2.3%), a wider cell (where the site was the same) by 0.04 eV (2.8%), and more held layers by 0.11 eV (7.6%), where the percentages are of those energies' mean size.", "method": "Plane-wave PAW DFT in our DFT code. rev-vdW-DF2 made the structures and vibrations, from starts that learned potentials proposed, and r²SCAN+rVV10, optB88-vdW and RPBE are single points on those structures. optB88-vdW is close kin to rev-vdW-DF2, so their agreement shows little, and RPBE has no dispersion, so it binds large fragments too weakly. A star marks what is adsorbed. Each fragment is alone in its cell on a clean face, where a film that grows is crowded and rough. Energies are electronic, with no zero-point energy unless they say so. The slab is Al48Sc16, with its lowest 32 atoms held, in a cell of 1.16 nm² by 25 Å, with a dipole correction. Its k-mesh is 2×2 shifted for structures and 3×3 shifted for energies, which are extrapolated from a Gaussian smearing of 0.2 eV. Each energy had a search for lower electronic states. rev-vdW-DF2's also tested for a magnet, and the other methods have spin only where it found one. Wavenumbers are with the slab held still, so by the reduced mass the stretch of a bond to one of its atoms is too low, by up to about half where that atom is much the lighter. Reactants and products are each at their lowest found, and apart, from runs that aren't among those timed here. Atoms count as bonded within 1.22 times the sum of their covalent radii plus 0.1 Å, and hollows of different stacking aren't told apart.", "search": "The learned potential PET-MAD began 18 scans and 40 guesses with the bonds half made, and refined the lowest, which it also tried at 24 other places. Another learned potential climbed from 32 copies of the lowest tops. DFT tried 4 of the lowest paths, and a lower one may exist. Moves between sites and conformers are taken to be faster than the step. One calculator jumped between all these structures, which is the likely cause of any warning on its trajectory's energy.", "known_errors": ["Against 15 barriers of small molecules on Ru, Rh, Ir and NiAl, derived from measurements (three are those of functionals that match molecular beams, one of them RPBE), the mean absolute error was 0.41 eV (46% of the mean size) in rev-vdW-DF2, 0.50 (55%) in r²SCAN+rVV10, 0.35 (39%) in optB88-vdW and 0.16 (18%) in RPBE. On average rev-vdW-DF2 put the 7 from the gas 0.56 eV (77%) too low, the 5 splittings on the surface 0.29 eV (31%) too low and the 3 recombinations 0.28 eV (22%) too high. In rev-vdW-DF2, 29 differences between them of over 0.2 eV (0.87 on average) were 58% off, and 86% had the right sign. So rev-vdW-DF2 missed our pass mark (0.2 eV and 25%, with differences under 50% off and 85% right in sign). RPBE met it. Trends between faces are barely tested. No measured case had a halogen, a precursor or a large ligand, or was on Mo or a silicide.", "In all 26 whole reactions that were checked against tabulated enthalpies (of metal halides, carbonyls and RuO₄), all four methods put the way from the gaseous precursor to the film too far uphill, by a mean 1.6 to 1.9 eV a molecule (47% to 57% of the mean size). Their spread doesn't show this error, and how it's shared among the steps is unknown.", "A random 162 steps were searched again on PET-MAD alone, about three times as hard and from another seed. In rev-vdW-DF2 its top was over 0.1 eV lower (about 14% of a typical barrier) in 24, and that much higher in 11. Only 10 of the lower ones were converged saddles that lead to the products, and those were at most 0.5 eV lower.", "As a test of the program alone, VASP made r²SCAN+rVV10 single points on the same structures for 1099 steps of smaller fragments without spin. Its barriers differed from our DFT code's by a mean 0.004 eV (0.6% of their mean size), and by at most 0.03."], "outcome": "The top is a saddle that was converged on DFT's forces, with a negative curvature along its mode. DFT relaxations from its two sides gave the structures before and after it. Those could stop at 0.05 eV/Å, so either may be a shelf and no true minimum.", "top_above_the_reactants_eV": {"rev-vdW-DF2": 0.05, "r²SCAN+rVV10": 0.05, "optB88-vdW": 0.04, "RPBE": 0.0, "range": "0.05 eV, of values near zero (0.01 eV without RPBE)"}, "rates": {"about": "By transition-state theory, at kT/h over the highest in free energy of the top and the two sides, with no tunnelling, diffusion or count of equivalent paths. Where two fragments meet, a constant is per site, and is to be multiplied by both coverages. The adsorbate's atoms vibrate harmonically on a rigid slab, with imaginary modes and those under 50 cm⁻¹ raised to that, which understates the entropy of what is loosely bound.", "°C": [200, 300, 400], "forward": {"rev-vdW-DF2_zero_point_change_to_the_top_eV": 0.0, "rev-vdW-DF2_prefactor_over_the_top_at_300_°C_per_s": "2.6e+12", "log10_rate_constant_per_s": {"rev-vdW-DF2": [11.8, 11.9, 12.0], "r²SCAN+rVV10": [11.8, 11.9, 12.0], "optB88-vdW": [11.9, 12.0, 12.1], "RPBE": [12.4, 12.4, 12.4], "range": [0.6, 0.5, 0.4], "range_without_RPBE": [0.1, 0.1, 0.1]}}, "backward": {"rev-vdW-DF2_zero_point_change_to_the_top_eV": 0.0, "rev-vdW-DF2_prefactor_over_the_top_at_300_°C_per_s": "1.5e+12", "log10_rate_constant_per_s": {"rev-vdW-DF2": [9.5, 10.0, 10.3], "r²SCAN+rVV10": [8.0, 8.7, 9.3], "optB88-vdW": [9.9, 10.3, 10.5], "RPBE": [7.7, 8.5, 9.1], "range": [2.2, 1.8, 1.4], "range_without_RPBE": [1.9, 1.6, 1.2]}}}, "in_rev-vdW-DF2": {"apart": {"Al(MeCp)I*": "Al to 2 Al and 1 Sc; I to 1 Al and 1 Sc", "Al(MeCp)*": "Al to 3 Al", "I*": "I to 2 Al and 1 Sc"}, "along_the_path": {"before": {"eV_against_the_top_on_the_structures_mesh": -0.05, "parting_Al1–I15_Å": 3.06, "bonded": "Al to 2 Al and 1 Sc; I to 1 Al and 1 Sc"}, "top": {"eV_against_the_top_on_the_structures_mesh": 0.0, "parting_Al1–I15_Å": 3.8, "bonded": "Al to 2 Al and 1 Sc; I to 1 Al and 1 Sc"}, "after": {"eV_against_the_top_on_the_structures_mesh": -0.26, "parting_Al1–I15_Å": 4.88, "bonded": "Al to 3 Al and 1 Sc; I to 2 Al and 1 Sc"}}, "at_the_top": {"bonds_to_the_slab_Å": {"Al1–Al(s)": [2.74, 2.78], "Al1–Sc(s)": [2.95], "I15–Sc(s)": [2.87], "I15–Al(s)": [3.14]}, "own_bonds_Å": {"Al1–C6": 2.29, "C2–C6": 1.5, "Al1–C7": 2.31, "C6–C7": 1.43, "Al1–C9": 2.29, "C7–C9": 1.43, "Al1–C11": 2.21, "C9–C11": 1.42, "Al1–C13": 2.19, "C6–C13": 1.43, "C11–C13": 1.44}, "bader_charge_e": -0.59, "bader_charges_e": {"Al1": 0.8, "C2": 0.04, "C6": -0.16, "C7": -0.23, "C9": -0.19, "C11": -0.24, "C13": -0.28, "I15": -0.62}, "work_function_eV": {"clean": 4.43, "with_it": 3.87}, "d_band_centre_of_the_bonded_atoms_when_clean_eV": 1.95, "largest_move_of_a_slab_atom_Å": 0.2, "wavenumbers_cm-1": "20i 28 40 48 59 65 87 92 97 121 187 250 305 325 431 583 595 626 789 795 838 845 878 926 965 1012 1016 1033 1062 1214 1220 1325 1363 1372 1381 1427 1444 1472 2937 2988 3012 3114 3133 3137 3155", "structure_Å": "Al1 0.00 0.00 2.08; C2 -0.87 -2.69 3.88; H3 -0.53 -3.39 3.10; H4 -1.94 -2.50 3.73; H5 -0.76 -3.21 4.85; C6 -0.08 -1.43 3.87; C7 1.29 -1.29 3.49; H8 1.93 -2.10 3.15; C9 1.67 0.08 3.64; H10 2.64 0.50 3.40; C11 0.53 0.81 4.07; H12 0.47 1.88 4.23; C13 -0.56 -0.12 4.19; H14 -1.57 0.13 4.50; I15 -2.13 3.12 2.51; Sc(s) 1.61 -0.99 -0.18; Al(s) -1.34 -1.11 -0.04; Al(s) 0.31 1.60 -0.18; Sc(s) -1.27 4.01 -0.08; Al(s) -2.77 1.42 -0.06"}}, "run_times": ["a search for a fragment's poses with the learned potential PET-MAD (79 atoms): 923 s on 16 vCPUs (AMD EPYC).", "a search for a step's saddles with the learned potential PET-MAD (79 atoms): 1,033 s on 16 vCPUs (AMD EPYC).", "rev-vdW-DF2 search for a saddle and its ends in our DFT code, with the learned potential PET-MAD choosing the steps, 2 runs (79 atoms): 445 to 666 s each on 16 vCPUs (AMD EPYC).", "rev-vdW-DF2 relaxation of a slab in our DFT code (64 atoms): 17 s on 16 vCPUs (AMD EPYC).", "rev-vdW-DF2 single point on a slab in our DFT code, with a search for lower electronic states, 3 runs (64 to 79 atoms): 14 to 202 s each on 16 vCPUs (AMD EPYC).", "r²SCAN+rVV10 single point on a slab in our DFT code, with a search for lower electronic states, 2 runs (64 to 79 atoms): 59 to 133 s each on 16 vCPUs (AMD EPYC).", "optB88-vdW single point on a slab in our DFT code, with a search for lower electronic states, 2 runs (64 to 79 atoms): 23 to 42 s each on 16 vCPUs (AMD EPYC).", "RPBE single point on a slab in our DFT code, with a search for lower electronic states, 2 runs (64 to 79 atoms): 12 to 38 s each on 16 vCPUs (AMD EPYC).", "searches for saddles and their ends with a learned potential, and not DFT (79 atoms): 40 s on one shared H100.", "rev-vdW-DF2 force constants of an adsorbate by finite differences in our DFT code, 3 runs (79 atoms): 327 to 436 s each on 16 vCPUs (AMD EPYC)."]}